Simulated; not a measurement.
{"formula": "EuCd2Sb2", "space_group": "P-3m1", "property": "relaxed structure and formation energy", "method": {"name": "r²SCAN+rVV10", "program": "dft", "known_error": "On compounds with a large volume per atom in our tests, it missed measured formation enthalpies by 0.06 eV per atom and volumes by 1.7% on average. Its competing phases and elements may have used one too. Put on one zero, their energies agreed within 0.13 meV per atom in nine of ten, but about one magnetic run in fifty ended in another state."}, "notes": ["A learned potential took the relaxation's first steps, and DFT finished it. No distortion of lower symmetry was looked for, except any that an order of spins or orbitals brings, so the crystal may be unstable against one.", "The values with spin–orbit coupling rest on a further run, with no atom moved and the spins started along c. All the others leave it out.", "The hull is built from a list of measured and predicted phases of these elements, in the same method. Most of those were relaxed by a learned potential and then loosely by DFT, which in a few left the potential's cell as it was.", "The states at the Fermi level are averaged over about 0.1 eV.", "Our list of phases has no other structure of this formula, so none was compared.", "r²SCAN can make the volume of a compound of divalent Eu 5% too small."], "caution": "Some of these results are doubtful; see the notes after them.", "values": {"formation_energy_eV_per_atom": -0.622, "energy_above_hull_meV_per_atom": 0, "cohesive_energy_eV_per_atom": 2.75, "band_gap_eV": 0.0, "states_at_fermi_level_per_eV_per_atom": 0.07, "unenhanced_sommerfeld_coefficient_mJ_per_K2_per_mol_of_atoms": 0.16, "density_g_per_cm3": 7.04, "volume_Å3_per_atom": 29.27, "magnetic_order": "ferromagnetic", "kind_of_order_is_decided_in_this_method": false, "net_moment_μB_per_formula_unit": 6.98, "formation_energy_with_spin_orbit_eV_per_atom": -0.621, "band_gap_with_spin_orbit_eV": 0.0, "states_at_fermi_level_with_spin_orbit_per_eV_per_atom": 0.1, "dimensions_of_bonding": 3, "is_polar": false, "nearest_neighbours_Å": {"Cd–Sb": 2.87, "Eu–Sb": 3.29}, "neighbours": {"Eu": "6 Sb at 3.29 Å and 6 Cd at 3.89 Å", "Cd": "4 Sb (3 at 2.87 and 1 at 2.97 Å), 3 Cd at 3.40 Å and 3 Eu at 3.89 Å", "Sb": "4 Cd (3 at 2.87 and 1 at 2.97 Å) and 3 Eu at 3.29 Å"}, "lowest_mixture_of_other_formulas": [{"formula": "EuCdSb2", "space_group": "P4/nmm", "share_of_atoms": 0.8, "formation_energy_eV_per_atom": -0.718, "structure_is_from": "Alexandria"}, {"formula": "Cd", "share_of_atoms": 0.2}], "energy_above_that_mixture_meV_per_atom": -48}, "measured": ["The measured band gap is 0.52 eV, with the Fermi level in the valence band, at 4 K, by infrared transmission, on a single crystal, taken here to be of the form with space group P-3m1 (Nasrallah et al., arXiv:2409.18722, 2024).", "The measured magnetic order is antiferromagnetic, in an A-type pattern, at about 5 K, by resonant x-ray scattering, on a single crystal (Soh et al., arXiv:1806.00559, 2018).", "The measured Néel temperature is 7.4 K, by magnetic susceptibility, on a single crystal (Soh et al., arXiv:1806.00559, 2018).", "The measured direction of the moments is in the basal plane, at about 5 K, by resonant x-ray scattering, on a single crystal (Soh et al., arXiv:1806.00559, 2018).", "The measured Weiss temperature is 3.5 K, along c, from the magnetic susceptibility, on a single crystal (Gul et al., arXiv:2511.17445, 2025).", "The measured effective moment of the f ion is 8.04 μB, along c, fitted from 40 to 300 K, from the magnetic susceptibility, on a single crystal (Gul et al., arXiv:2511.17445, 2025).", "The measured electronic permittivity is 17.2, in the basal plane, at 10 K, by infrared reflectance and transmission, on a single crystal (Nasrallah et al., arXiv:2409.18722, 2024).", "A measured gap includes the effects of vibrations and of spin–orbit coupling, which usually narrow it, and an optical one is lower again by the exciton's binding. Where the gap is indirect, a value that isn't said to be direct or indirect may be the lowest direct gap.", "A real order can be non-collinear, or repeat over a longer distance than any of the few arrangements that are calculated.", "Measured: band gap 0.52 eV (4 K, infrared transmission edge).", "Measured: saturation moment per atom 1.4 μB (trigonal, single crystal, in a saturating field, 2 K, isothermal magnetisation).", "Measured: saturation moment per atom 1.39 μB (trigonal layered, CaAl2Si2 type, single crystal, 1.8 K, SQUID magnetization)."], "structure": {"cell": {"a": 4.712, "c": 7.613}, "sites": [["Eu", "1a", 0, 0, 0], ["Cd", "2d", "1/3", "2/3", 0.3659], ["Sb", "2d", "1/3", "2/3", 0.756]], "relaxed_in": "r²SCAN+rVV10", "before_relaxation": {"source": "a calculated one from the Materials Project", "space_group": "P-3m1", "cell": {"a": 4.744, "c": 7.705}, "sites": [["Eu", "1a", 0, 0, 0], ["Cd", "2d", "1/3", "2/3", 0.3653], ["Sb", "2d", "1/3", "2/3", 0.7544]]}}, "notes_on_the_results": {"notes": ["The formation energy is relative to distorted bcc Eu (antiferromagnetic in r²SCAN+rVV10), hcp Cd and rhombohedral Sb.", "The relaxed crystal is itself among the listed phases, one from the Materials Project, and the Materials Project or the COD lists a sample in its space group.", "The magnetic order is undecided, since the lowest states are too close to rank with confidence.", "It has no gap, as the valence and conduction bands overlap, by at least 0.26 eV. r²SCAN puts europium's filled 4f states too high, which often closes a gap, and then makes its magnetic order unreliable. In that functional the crystal's electrons nearly fill whole bands, so the real one may well be a semiconductor.", "With spin–orbit coupling it has no gap, as the valence and conduction bands, of both spins together, overlap by at least 0.25 eV. Without it there is none, as they overlap by at least 0.26 eV. The two overlaps come from different k-points, so a change in them needn't all be the coupling's.", "r²SCAN+rVV10 can choose the wrong magnetic order in a metal."]}, "run_times": {"relaxation_and_ground_state": ["r²SCAN+rVV10 single point, 5 runs (5 atoms, spin-polarised): from 6 s (75 k-points) to 17 s (576 k-points, light settings) on 4 vCPUs (AMD EPYC), summing to 61 s.", "r²SCAN+rVV10 single point, 6 runs (spin-polarised): from 8 s (10 atoms, 225 k-points, light settings) to 17 s (10 atoms, 288 k-points, light settings) on 16 vCPUs (AMD EPYC), summing to 71 s.", "r²SCAN+rVV10 relaxation (5 atoms, 288 k-points, spin-polarised, 5 steps): 11 s on 16 vCPUs (AMD EPYC).", "r²SCAN+rVV10 single point with band energies, 7 runs (5 atoms, 864 k-points, spin-polarised): from 10 s (bands at 20 k-points) to 28 s (bands at 640 k-points) on 16 vCPUs (AMD EPYC), summing to 1.7 min.", "r²SCAN+rVV10 single point with density of states (5 atoms, 144 k-points, 1,152-point k-mesh for the density of states, spin-polarised): 11 s on 16 vCPUs (AMD EPYC).", "r²SCAN+rVV10+SOC single point with density of states (5 atoms, 144 k-points, 1,152-point k-mesh for the density of states): 58 s on 16 vCPUs (AMD EPYC).", "r²SCAN+rVV10+SOC single point with band energies (5 atoms, 144 k-points, bands at 11 k-points): 36 s on 16 vCPUs (AMD EPYC).", "Together these used 81 vCPU-minutes."]}}